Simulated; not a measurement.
{"formula": "EuAl2S4", "space_group": "Cccm", "property": "band gap", "method": {"name": "HSE06, without phonons or spin–orbit coupling", "program": "our DFT code", "known_error": "In our tests on three rock-salt chalcogenides of divalent europium, HSE06's gap was 1 to 1.5 eV narrower than the measured one, and we have no test on its other compounds."}, "notes": ["The least direct gap is taken within one spin.", "With divalent europium this gap depends on the code: VASP's is usually about 0.3 eV narrower than our DFT code's.", "HSE06's band edges were sought on its k-mesh, at points where the ground state's bands lie at or near their edges, and where its own levels pointed to a narrower gap. So a place that symmetry doesn't fix is usually taken from those bands, and is only rough.", "HSE06 with spin–orbit coupling isn't set up here for magnets.", "Coordinates of k are in the reciprocal axes of the conventional cell.", "The remaining notes are on the crystal's structure and ground state.", "r²SCAN can make the volume of a compound of divalent Eu 5% too small.", "r²SCAN puts europium's filled 4f states too high, so the real gap may be much wider than r²SCAN's.", "r²SCAN can choose the wrong magnetic order, or give one to a crystal that really has none."], "caution": "The crystal's structure or ground state is in some doubt; see the notes after the results.", "values": {"band_gap_eV": 3.21, "gap_type": "indirect, but nearly direct", "valence_top_at": "near k = (0.2, 1, 0)", "conduction_bottom_at": "Γ", "least_direct_gap_eV": 3.22, "least_direct_gap_at": "Γ", "band_gap_with_spin_orbit_eV": null}, "structure": {"cell": {"a": 5.941, "b": 10.419, "c": 10.451}, "sites": [["Eu", "4a", 0, 0, 0.25], ["Al", "8l", 0.0011, 0.2611, 0], ["S", "8k", 0.25, 0.25, 0.1635], ["S", "8l", 0.2332, 0.9129, 0]], "relaxed_in": "r²SCAN", "starting_structure": "a calculated one from the Materials Project"}, "ground_state": {"method": "r²SCAN", "program": "our DFT code", "energy_above_hull_meV_per_atom": 0, "band_gap_eV": 1.15, "magnetic_order": "ferromagnetic", "kind_of_order_is_decided_in_this_method": false}, "notes_on_the_results": {"notes": ["Both edges belong to the majority spin.", "The remaining notes are on the crystal's structure and ground state.", "The magnetic order is undecided, since the lowest states are too close to rank with confidence.", "The gap depends on the order: in r²SCAN and on the same k-points, another state, with opposed spins and no net moment, has a gap that is 0.10 eV wider."]}, "run_times": {"this_property": ["Our DFT code, HSE06 single point with band energies (14 atoms, 24 k-points, bands at 4 k-points, spin-polarised): 30 s on 16 vCPUs (AMD EPYC)."]}}